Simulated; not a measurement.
{"material": "amorphous Ta₇₉Ga₂₁ oxide", "nominal_atomic_percent": {"Ga": 6.38, "O": 69.6, "Ta": 24.01}, "how_its_cells_were_made": "The learned potential PET-MAD-S 1.6 cooled 6 melts of about 99 atoms (starting temperature 4100 to 4400 K) at 90 to 96 K/ps, with its pressure corrected to DFT's, to 45% of their starting temperature, and then to 300 K in a few ps. VASP, in r²SCAN+rVV10 without spin, then relaxed each glass's atoms and volume at 0 K. Springs kept the hot anions from pairing. So fast a quench leaves more disorder than a real glass has, and the composition may really crystallise or unmix.", "cells": 6, "density": {"method": "The volume that VASP's r²SCAN+rVV10 gave after the learned potential's quench.", "known_error": "It was 4% from the measured density (root mean square) in 45 oxide glasses and dense films.", "g_per_cm3": 7.13}, "thermal_conductivity": {"method": "Calculated by the harmonic theory of Allen and Feldman, in r²SCAN+rVV10 without spin, by our plane-wave PAW DFT code. That relaxed each cell's atoms again at its volume, to 0.003 eV/Å, and found its force constants by perturbation theory, at 500 eV and Γ. They were interpolated to 4×4×4 wavevectors, with the long-ranged forces of the Born charges. A mode's diffusivity sums its couplings to the others by the heat flux, and we gave that sum's delta function a Gaussian's standard deviation of 1.1 meV, which is four spacings of the lower half of the modes. The modes have Bose–Einstein statistics, and the structure is frozen at every temperature. Anharmonicity, the long free paths of sound waves, any electrons' heat and a film's interfaces are left out.", "known_error": "It usually reads low, and it failed its check on films. For about 55 bulk oxide glasses at room temperature, it gave a median 0.8 of the measured value, and 0.65 to 1.1 for eight in ten. About a quarter of those were measured as diffusivities, which we multiplied by our own heat capacities. For 19 oxide and nitride films the median was 0.8 too, but that range was 0.5 to 1.6, and it predicted the changes between one laboratory's films no better than assuming none. In–Zn and In–Ga–Zn oxides read 0.45 to 0.75, and no oxide of Hf or Zr could be checked. Other temperatures are nearly unchecked, and the cold values can be much lower still, as Si₃N₄'s was at 100 K.", "numerical_tests": "In tests on three to fourteen oxide cells each, other k-points, a higher cutoff or HSE06 moved the value at 300 K by under 2%. Twice the atoms moved Al₂O₃'s by 2%, and SiO₂'s by −1 ± 8%. VASP's force constants, with our own sum, agreed within 3% in two cells.", "cautions": ["Some of these results are doubtful; see the notes after them."], "at_300_k_w_per_m_k": 0.665, "its_standard_error_over_the_cells": 0.02, "by_cell_at_300_k_w_per_m_k": {"1": 0.737, "2": 0.654, "3": 0.67, "4": 0.622, "5": 0.683, "6": 0.622}, "thermal_diffusivity_at_300_k_mm2_per_s": 0.3, "by_temperature_w_per_m_k": {"100 K": 0.35, "150 K": 0.467, "200 K": 0.553, "250 K": 0.617, "300 K": 0.665, "400 K": 0.728, "500 K": 0.766, "600 K": 0.789}, "notes_on_the_results": {"cautions": ["In cell 5, some interpolated modes away from Γ are imaginary, and are left out."]}}, "minimum_thermal_conductivity": {"method": "Cahill and Pohl's formula, for comparison, with the speeds of sound from Voigt's averages of VASP's r²SCAN+rVV10 elastic constants. For those a learned potential proposed how the ions follow a strain.", "known_error": "For about 75 oxides and nitrides, the value at 300 K was a median 1.0 times the measured one, and 0.7 to 1.6 for eight in ten. Such cells' Young's moduli average about a fifth under the measured ones, so the speeds are probably a tenth low.", "longitudinal_and_transverse_speeds_km_per_s": [3.99, 2.24], "at_300_k_w_per_m_k": 0.77, "at_high_temperature_w_per_m_k": 0.82}, "thermodynamics": {"method": "Our harmonic sums over the same r²SCAN+rVV10 modes of our DFT code, at constant volume.", "known_error": "They weren't checked against measurements. They leave out anharmonicity, expansion, the glass transition and the configurational entropy.", "heat_capacity_j_per_g_k": {"100 K": 0.134, "150 K": 0.197, "200 K": 0.246, "250 K": 0.283, "300 K": 0.311, "400 K": 0.348, "500 K": 0.371, "600 K": 0.385}, "vibrational_entropy_at_300_k_j_per_k_and_mole_of_atoms": 20.1, "zero_point_energy_mev_per_atom": 72.1}, "vibrations": {"method": "Our sums over the same harmonic r²SCAN+rVV10 modes and Allen–Feldman diffusivities of our DFT code, with the cells pooled. A participation ratio is 1 where all atoms share a mode's energy equally.", "known_error": "They weren't checked against measurements. In four cells of various glasses, VASP's wavenumbers agreed within about 5 cm⁻¹ (root mean square). So small a cell describes the lowest band poorly, and overstates a localised mode's participation ratio.", "columns": ["per cent of the modes", "their mean diffusivity in mm²/s", "per cent of the conductivity at 300 K", "their mean participation ratio at Γ", "per cent of the infrared intensity at Γ, by the Born charges of every cell"], "by_wavenumber_per_cm": {"0 to 100": [10.9, 0.502, 24.5, 0.25, 0.9], "100 to 200": [17.6, 0.322, 24.7, 0.35, 4.2], "200 to 300": [16.4, 0.283, 18.6, 0.39, 12.9], "300 to 400": [13.4, 0.249, 12.1, 0.34, 13.6], "400 to 500": [11.7, 0.192, 7.1, 0.25, 12.9], "500 to 600": [8.1, 0.187, 4.0, 0.17, 15.7], "600 to 700": [7.5, 0.242, 3.9, 0.19, 21.0], "700 to 800": [5.5, 0.262, 2.5, 0.19, 11.1], "800 to 900": [4.4, 0.331, 2.0, 0.2, 5.0], "900 to 1000": [4.1, 0.169, 0.7, 0.12, 2.8], "1000 to 1100": [0.3, 0.045, 0.0, 0.06, 0.2]}}, "dielectric_response": {"method": "Perturbation theory in r²SCAN+rVV10 by our DFT code, on a shifted 2×2×2 mesh, with the ions' part from the harmonic modes at Γ. One soft mode can dominate that part in a cell, so these are medians over every cell.", "known_error": "These weren't themselves checked against measurements. In 356 oxide cells both constants were a median 2% above those of a method in VASP, whose static constant erred by about 25% against measured oxides. That one was 1.6 to 1.8 times too high for five of nine films with much La or Zr, and only 0.4 to 0.6 of the four highest measured constants, those of Nb₂O₅, SrTa₂O₆, LaLuO₃ and a bismuth borate.", "electronic_dielectric_constant": 4.05, "static_dielectric_constant": 18.2, "mean_born_charges_e": {"Ga": 3.38, "O": -2.38, "Ta": 6.0}}, "run_times": ["r²SCAN+rVV10 relaxation, perturbation theory with a field and Allen–Feldman sums in our DFT code, 6 runs (98 to 99 atoms): 516 to 681 s each on 16 vCPUs (AMD EPYC)."]}